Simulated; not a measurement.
{"film": "amorphous In–Zn oxide (In:Zn = 1:3)", "defect": "one added H", "method": "Plane-wave PAW DFT in VASP 6.6.1, with the potentials In_d, Ga_d_GW, Zn, O and H, at 450 eV, in a periodic amorphous cell of about 72 metal atoms, made self-consistent at the one k-point (¼, ¼, ¼). Each run begins with a rough one in PBEsol, which in a charged cell gives a BRMIX warning, as it starts from neutral atoms. Every run is a single point at a structure that r²SCAN relaxed in our DFT code, in a cell that a learned potential had quenched. A defect's structure is a minimum from a search about one site. It needn't be the lowest there, nor its charge the stable one. The cell has one defect for about 100 O, and a uniform background cancels any charge. Its O are matched to the perfect film's by the least movement, which also names any vacant site, and a distance from the defect is from the nearest of that site and its H. r²SCAN and LAK are meta-GGAs, and HSE06 is a screened hybrid. A shift is a core electron's binding energy, as XPS sees it, less its element's mean in the perfect cell. An initial-state shift has no hole, and is that of the depth of r²SCAN's 1s level, for the metals too. A shift with the hole comes from the cost in total energy of taking an electron from one atom's O 1s, In 3d, Ga 2p or Zn 2p shell and out of the cell, while the valence electrons relax, without spin, and the atoms and the other core electrons are held. That cost less the 1s level's depth is set against its mean over eight O, or two atoms of that metal, drawn at random from the perfect cell, and the difference is added to the initial-state shift. A defect's cell is aligned with the perfect one on the levels of the half of the atoms that lie furthest from the defect. The atoms described are any hydroxyl's O, the nearest metal to any H on metal and, where electrons are trapped, the nearby metal or pair of metals whose spheres gain most s electrons in r²SCAN. Beside an H, those must also match the metals that hold the electrons in our DFT code. If that leaves no O or no metal, the most changed one is added, which is that within 4 Å whose 1s level the defect moves most, up or down. In, Ga and Zn count as bonded to O within 2.65, 2.35 and 2.5 Å, and to H within 2.45, 2.2 and 2.25, and H to O within 1.3.", "film's_making": "The film is modelled by 7 cubic, periodic and stoichiometric cells of 153 atoms, with no surface and no hydrogen of their own. A learned potential cooled each from a melt, at 30 K/ps from 1,900 to 700 K, at no pressure. Most compositions were cooled more slowly, but those like this one then tend to crystallise. 3 more of this film's cells were dropped for beginning to crystallise. r²SCAN relaxed the cells to zero pressure, though a cube keeps a shear stress of about 1 GPa, and aged them: it put a vacancy (neutral, and +2) or a proton at each O, or a hydride beside each metal atom, relaxed, undid that and relaxed again, and kept any form that was over 0.04 eV lower with no O–O or metal–metal bond. A wider search can still find lower ones. A sputtered or ALD film isn't made so, and its structure may differ.", "known_errors": "An initial-state shift can have the wrong sign beside a defect: in our first 450 or so defects, r²SCAN's hole added 0.4 to 1.0 eV at a hydroxyl, and took 0.3 to 1.0 eV from a metal with trapped electrons, 0.2 ± 0.1 from a hydride's metal and 0.1 ± 0.2 from an O beside a vacancy. Beside a charged defect that was alone, with no free carriers, the shifts would be roughly 0.2 eV higher for each positive charge and lower for each negative one, which can be 100% of them, and that isn't added. The few drawn atoms leave the zero of the shifts with a hole unsure by about 0.04 eV, or 8% of a shift of 0.5 eV. In five defects' cells, a cutoff of 600 eV or four k-points moved r²SCAN's shifts by at most 0.01 eV, or 2% of their mean size. Between gases, such shifts were within about 5% of those of PySCF with all electrons, though each metal had only two or three gases. No larger cell was tried, and no second code has repeated a film.", "lab_check": "Against hydroxyls' measured O 1s shifts in eight crystalline hydroxides and oxyhydroxides, r²SCAN's were 14% (0.16 eV) off on average, mostly too small, which passes our bar of 25%. LAK's and HSE06's were 12% off. In amorphous InGaZnO₄, ZnGa₂O₄ and ZnAl₂O₄, seven separations of O 1s from a metal's line, less the same in that metal's own oxide, were 92% (0.23 eV) off in r²SCAN, which misses that bar, though the sources themselves scatter by 0.1 to 0.3 eV. The shifts of metal–metal bonds in GaSe and InSe had the right sign and were 33% too small, but are too few for a test. No shift at a vacancy or a hydride was checked.", "series": "XPS shifts: added H atoms in amorphous In–Zn oxide (In:Zn = 1:3)", "cell": {"name": "cell 1, site 129", "atoms_with_no_defect": "In18 Zn54 O81", "side_Å": 12.35, "film's_density_g/cm³": 6.03}, "charge": "−1", "hydrogen_is": "a hydroxyl", "atoms_within_4_Å_of_the_defect_or_described_below,_by_their_numbers_in_this_cell,_xyz_in_Å": "H 153: 0.00 0.00 0.00; O 80: -0.83 0.13 -0.51; O 141: 1.70 -0.33 0.65; Zn 54: 1.77 0.96 -0.85; Zn 18: 0.65 0.33 2.27; Zn 49: -0.49 -0.33 -2.36; O 137: -1.27 0.31 2.20; In 8: -2.14 -1.11 0.97; Zn 57: -1.78 1.96 -0.62; O 129: -0.41 -2.51 1.21; O 105: 1.21 0.56 -2.72; O 110: 1.67 2.60 0.44; In 17: -0.48 -3.12 -0.87; In 6: 1.61 -2.39 1.63; O 143: 0.34 -2.14 -2.52; O 133: -2.43 -2.30 -0.78; O 107: -0.18 3.14 -1.82; Zn 27: 2.25 -2.22 -2.10; O 119: 1.67 -3.39 -0.44; Zn 65: 3.81 -0.48 0.26; O 88: -2.91 1.42 -2.11; O 74: 1.36 -1.15 3.46; Zn 28: -1.94 3.66 1.11", "about_this_form": ["In r²SCAN this form's highest filled level lies over the conduction edge or within 0.3 eV of it, so in a larger cell the band may take its electrons.", "Its H is bonded as at charge +1, and metals nearby trap the two further electrons. Except in Ga-rich films with no In, such forms nearly always lie over their site's form at +1 in HSE06, even with the Fermi level at the conduction edge.", "The film doesn't go back once this defect is undone, so its changes include a lasting rearrangement."], "atoms": [{"line": "O 1s of atom 80", "is": "a hydroxyl's O", "neighbours_(and_how_many_O_each_metal_has)": "Zn at 1.93 Å (4 O), Zn at 2.06 Å (3 O), In at 2.34 Å (6 O); H at 0.983 Å", "from_the_defect_Å": 0.98, "in_the_perfect_film": "Zn at 1.93 Å (4 O), Zn at 1.98 Å (4 O), Zn at 2.05 Å (5 O), In at 2.09 Å (6 O)", "moved_from_there_Å": 0.43, "initial-state_shift_in_r²SCAN_eV": 1.01, "of_which_the_change_from_the_perfect_film_eV": 1.02, "shift_with_the_hole_eV": {"r²SCAN": 1.67, "LAK": 1.81, "HSE06": 1.68}}, {"line": "Zn 2p of atom 28", "is": "a metal with a share of the trapped electrons", "neighbours": "O at 2.01, 2.01 and 2.12 Å; nearest metal Zn at 2.44 Å", "from_the_defect_Å": 4.29, "in_the_perfect_film": "O at 1.92, 1.97, 1.98 and 2.03 Å; nearest metal Zn at 2.83 Å", "moved_from_there_Å": 0.2, "s_electrons_gained_in_r²SCAN": 0.08, "initial-state_shift_in_r²SCAN_eV": 0.72, "of_which_the_change_from_the_perfect_film_eV": 0.88, "shift_with_the_hole_eV": {"r²SCAN": 0.01, "LAK": -0.06, "HSE06": -0.06}}, {"line": "Zn 2p of atom 57", "is": "a metal with a share of the trapped electrons", "neighbours": "O at 1.94, 2.06 and 2.33 Å; nearest metal Zn at 2.44 Å", "from_the_defect_Å": 2.71, "in_the_perfect_film": "O at 1.93, 1.98, 1.98 and 2.02 Å; nearest metal Zn at 2.83 Å", "moved_from_there_Å": 0.45, "s_electrons_gained_in_r²SCAN": 0.07, "initial-state_shift_in_r²SCAN_eV": 0.76, "of_which_the_change_from_the_perfect_film_eV": 0.88, "shift_with_the_hole_eV": {"r²SCAN": 0.12, "LAK": 0.08, "HSE06": 0.07}}], "other_atoms_within_4_Å": {"columns": "the atom (and its neighbours), its distance from the defect in Å, its initial-state shift in r²SCAN, and the change in that from the perfect film, in eV", "rows": ["O 141 (InZn3) 1.85 -0.01 0.34", "Zn 54 (4 O, was 5 O) 2.19 0.39 0.55", "Zn 18 (4 O) 2.38 -0.11 -0.08", "Zn 49 (4 O) 2.43 0.11 -0.09", "O 137 (InZn2, was InZn3) 2.56 -0.40 -0.09", "In 8 (6 O) 2.60 -0.49 -0.55", "O 129 (In3Zn) 2.82 0.04 0.16", "O 105 (Zn4) 3.03 0.21 0.41", "O 110 (Zn4) 3.13 -0.05 0.19", "In 17 (5 O) 3.27 0.11 -0.07", "In 6 (6 O) 3.31 -0.03 0.09", "O 143 (InZn3) 3.32 0.15 -0.03", "O 133 (In2Zn, was In2Zn2) 3.44 -0.43 -0.60", "O 107 (Zn4) 3.64 0.20 -0.20", "Zn 27 (4 O) 3.79 0.35 -0.04", "O 119 (In2Zn2, was In3Zn2) 3.80 -0.06 -0.01", "Zn 65 (5 O) 3.85 -0.17 0.24", "O 88 (InZn2) 3.86 -0.35 -0.25", "O 74 (InZn3) 3.89 -0.30 0.05"]}, "initial-state_shifts_in_r²SCAN_of_the_cell's_80_O_other_than_a_hydroxyl's": {"mean_change_from_the_perfect_film_of_the_11_within_4_Å_eV": 0.0, "greatest_eV": {"here": 0.69, "at_the_same_sites_in_the_perfect_film": 0.66}, "number_over_+0.8_eV": {"here": 0, "at_the_same_sites_in_the_perfect_film": 0}}, "rough_addition_to_the_shifts_beside_the_defect_if_it_were_alone,_with_no_background_or_free_carriers,_as_a_point_charge_in_the_film's_calculated_static_permittivity_eV": -0.21, "mean_seconds_for_one_hole_on_16_vCPUs,_with_the_last_two_starting_from_r²SCAN's_orbitals": {"the start in PBEsol": 191, "r²SCAN": 330, "LAK": 513, "HSE06": 1980}, "run_times": ["r²SCAN ground state, with core levels and field gradients, in VASP, 2 runs (153 to 154 atoms): 422 to 464 s each on 16 vCPUs (AMD EPYC, Intel Xeon).", "single points with a core hole in r²SCAN, then LAK, then HSE06, in VASP, 3 runs (154 atoms): 1,994 to 3,780 s each on 16 vCPUs (AMD EPYC).", "LAK ground state, with core levels and field gradients, in VASP (154 atoms): 327 s on 16 vCPUs (Intel Xeon).", "HSE06 ground state, with core levels and field gradients, in VASP (154 atoms): 2,691 s on 16 vCPUs (Intel Xeon)."]}